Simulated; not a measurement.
{"formula": "VO2", "space_group": "P4/ncc", "property": "infrared spectrum", "method": {"name": "r²SCAN+U (U = 1 eV on V), from the harmonic vibrations at Γ and the Born charges, with those charges from Berry phases, and with the electronic permittivity in PBEsol+U (U = 2.4 eV on V)", "program": "dft", "known_error": "In our tests of r²SCAN on 200 measured infrared and Raman lines of 41 crystals, half of the frequencies were within 1.6% and nine in ten within 7%, soft ones worst, but no intensity was compared with a measurement; none of those tests was on a magnet."}, "notes": ["By symmetry, the optical modes are 9A1g + 9B1g + 9B2g + 18Eg, seen in Raman spectra alone; 8A2u + 17Eu, seen in infrared spectra alone; and 9A1u + 9A2g + 9B1u + 9B2u, seen in neither.", "Only a few kinds of bond are examined in naming a mode's motion, so it may also stretch others.", "The lines are at their harmonic, transverse frequencies. Stability away from Γ wasn't calculated. Intensities are areas, averaged over directions and for a mole of the formula as it's written. A relative one has the largest as 100, and is null where symmetry forbids the line. Brackets give the direction of the field that is absorbed. Only the main shares of the kinetic energy are given.", "The remaining notes are on the crystal's structure and ground state.", "r²SCAN+U can choose the wrong magnetic order, or give one to a crystal that really has none.", "A U can give moments to a compound with one d electron that really has none, as it does the metal SrVO₃, and VO₂, whose ions really pair."], "caution": "Some of these results are doubtful; see the notes after them.", "structure": {"origin_choice": 2, "cell": {"a": 8.463, "c": 7.63}, "sites": [["V", "16g", 0.0475, 0.7272, 0.1256], ["O", "16g", 0.0905, 0.0889, 0.3757], ["O", "16g", 0.0981, 0.744, 0.3756]], "relaxed_in": "r²SCAN+U (U = 1 eV on V)", "starting_structure": "a calculated one from the Materials Project"}, "values": {"infrared_active_lines": 25, "strongest_line_cm-1": 516, "its_intensity_km_per_mol": 1200, "total_intensity_km_per_mol": 3415, "highest_polar_longitudinal_frequency_cm-1": 919, "lines": [{"frequency_cm-1": 98, "symmetry": "B1u", "relative_intensity": null, "raman_active": false, "kinetic_energy": "O 77%, V 23%"}, {"frequency_cm-1": 120, "symmetry": "A2g", "relative_intensity": null, "raman_active": false, "kinetic_energy": "V 83%, O 17%"}, {"frequency_cm-1": 123, "symmetry": "B1g", "relative_intensity": null, "raman_active": true, "kinetic_energy": "V 72%, O 28%"}, {"frequency_cm-1": 140, "symmetry": "A1u", "relative_intensity": null, "raman_active": false, "kinetic_energy": "V 71%, O 29%"}, {"frequency_cm-1": 142, "symmetry": "Eu (⊥ c)", "relative_intensity": 0, "raman_active": false, "kinetic_energy": "V 62%, O 38%"}, {"frequency_cm-1": 145, "symmetry": "Eg", "relative_intensity": null, "raman_active": true, "kinetic_energy": "V 59%, O 41%"}, {"frequency_cm-1": 148, "symmetry": "B1g", "relative_intensity": null, "raman_active": true, "kinetic_energy": "O 70%, V 30%"}, {"frequency_cm-1": 153, "symmetry": "B2u", "relative_intensity": null, "raman_active": false, "kinetic_energy": "O 90%"}, {"frequency_cm-1": 159, "symmetry": "A1g", "relative_intensity": null, "raman_active": true, "kinetic_energy": "V 82%, O 18%"}, {"frequency_cm-1": 168, "symmetry": "Eg", "relative_intensity": null, "raman_active": true, "kinetic_energy": "O 50%, V 50%"}, {"frequency_cm-1": 171, "symmetry": "A2u (∥ c)", "relative_intensity": 0, "raman_active": false, "kinetic_energy": "V 80%, O 20%"}, {"frequency_cm-1": 176, "symmetry": "Eu (⊥ c)", "relative_intensity": 0, "raman_active": false, "kinetic_energy": "V 54%, O 46%"}, {"frequency_cm-1": 179, "symmetry": "B1g", "relative_intensity": null, "raman_active": true, "kinetic_energy": "O 62%, V 38%"}, {"frequency_cm-1": 182, "symmetry": "B2g", "relative_intensity": null, "raman_active": true, "kinetic_energy": "O 67%, V 33%"}, {"frequency_cm-1": 185, "symmetry": "B1u", "relative_intensity": null, "raman_active": false, "kinetic_energy": "V 59%, O 41%"}, {"frequency_cm-1": 190, "symmetry": "Eg", "relative_intensity": null, "raman_active": true, "kinetic_energy": "V 62%, O 38%"}, {"frequency_cm-1": 198, "symmetry": "Eu (⊥ c)", "relative_intensity": 6, "raman_active": false, "kinetic_energy": "O 85%, V 15%"}, {"frequency_cm-1": 201, "symmetry": "B2u", "relative_intensity": null, "raman_active": false, "kinetic_energy": "O 78%, V 22%"}, {"frequency_cm-1": 211, "symmetry": "B2g", "relative_intensity": null, "raman_active": true, "kinetic_energy": "V 57%, O 43%"}, {"frequency_cm-1": 213, "symmetry": "Eg", "relative_intensity": null, "raman_active": true, "kinetic_energy": "O 78%, V 22%"}, {"frequency_cm-1": 222, "symmetry": "A1u", "relative_intensity": null, "raman_active": false, "kinetic_energy": "O 67%, V 33%"}, {"frequency_cm-1": 224, "symmetry": "A1g", "relative_intensity": null, "raman_active": true, "kinetic_energy": "V 57%, O 43%"}, {"frequency_cm-1": 224, "symmetry": "A2g", "relative_intensity": null, "raman_active": false, "kinetic_energy": "O 70%, V 30%"}, {"frequency_cm-1": 233, "symmetry": "B1u", "relative_intensity": null, "raman_active": false, "kinetic_energy": "O 98%"}, {"frequency_cm-1": 234, "symmetry": "B1g", "relative_intensity": null, "raman_active": true, "kinetic_energy": "O 77%, V 23%"}, {"frequency_cm-1": 241, "symmetry": "Eg", "relative_intensity": null, "raman_active": true, "kinetic_energy": "O 54%, V 46%"}, {"frequency_cm-1": 251, "symmetry": "Eu (⊥ c)", "relative_intensity": 2, "raman_active": false, "kinetic_energy": "O 92%"}, {"frequency_cm-1": 265, "symmetry": "B2u", "relative_intensity": null, "raman_active": false, "kinetic_energy": "V 77%, O 23%"}, {"frequency_cm-1": 268, "symmetry": "A2g", "relative_intensity": null, "raman_active": false, "kinetic_energy": "O 67%, V 33%"}, {"frequency_cm-1": 269, "symmetry": "B2g", "relative_intensity": null, "raman_active": true, "kinetic_energy": "O 100%"}, {"frequency_cm-1": 278, "symmetry": "B2u", "relative_intensity": null, "raman_active": false, "kinetic_energy": "V 60%, O 40%"}, {"frequency_cm-1": 286, "symmetry": "Eu (⊥ c)", "relative_intensity": 3, "raman_active": false, "kinetic_energy": "O 73%, V 27%"}, {"frequency_cm-1": 290, "symmetry": "Eg", "relative_intensity": null, "raman_active": true, "kinetic_energy": "O 85%"}, {"frequency_cm-1": 297, "symmetry": "A2u (∥ c)", "relative_intensity": 0, "raman_active": false, "kinetic_energy": "V 61%, O 39%"}, {"frequency_cm-1": 298, "symmetry": "Eu (⊥ c)", "relative_intensity": 0, "raman_active": false, "kinetic_energy": "O 68%, V 32%"}, {"frequency_cm-1": 305, "symmetry": "Eg", "relative_intensity": null, "raman_active": true, "kinetic_energy": "O 64%, V 36%"}, {"frequency_cm-1": 313, "symmetry": "B2g", "relative_intensity": null, "raman_active": true, "kinetic_energy": "V 67%, O 33%"}, {"frequency_cm-1": 314, "symmetry": "A1g", "relative_intensity": null, "raman_active": true, "kinetic_energy": "O 53%, V 47%"}, {"frequency_cm-1": 319, "symmetry": "Eu (⊥ c)", "relative_intensity": 5, "raman_active": false, "kinetic_energy": "O 77%, V 23%"}, {"frequency_cm-1": 320, "symmetry": "Eg", "relative_intensity": null, "raman_active": true, "kinetic_energy": "V 75%, O 25%"}, {"frequency_cm-1": 323, "symmetry": "Eg", "relative_intensity": null, "raman_active": true, "kinetic_energy": "O 75%, V 25%"}, {"frequency_cm-1": 323, "symmetry": "A2u (∥ c)", "relative_intensity": 0, "raman_active": false, "kinetic_energy": "O 85%, V 15%"}, {"frequency_cm-1": 324, "symmetry": "Eu (⊥ c)", "relative_intensity": 0, "raman_active": false, "kinetic_energy": "V 73%, O 27%"}, {"frequency_cm-1": 326, "symmetry": "A1u", "relative_intensity": null, "raman_active": false, "kinetic_energy": "V 58%, O 42%"}, {"frequency_cm-1": 326, "symmetry": "A2u (∥ c)", "relative_intensity": 0, "raman_active": false, "kinetic_energy": "O 93%"}, {"frequency_cm-1": 331, "symmetry": "B1u", "relative_intensity": null, "raman_active": false, "kinetic_energy": "V 60%, O 40%"}, {"frequency_cm-1": 338, "symmetry": "Eu (⊥ c)", "relative_intensity": 16, "raman_active": false, "kinetic_energy": "O 81%, V 19%"}, {"frequency_cm-1": 347, "symmetry": "B1g", "relative_intensity": null, "raman_active": true, "kinetic_energy": "V 51%, O 49%"}, {"frequency_cm-1": 348, "symmetry": "A2g", "relative_intensity": null, "raman_active": false, "kinetic_energy": "O 98%"}, {"frequency_cm-1": 348, "symmetry": "A1u", "relative_intensity": null, "raman_active": false, "kinetic_energy": "O 83%, V 17%"}, {"frequency_cm-1": 352, "symmetry": "Eg", "relative_intensity": null, "raman_active": true, "kinetic_energy": "O 65%, V 35%"}, {"frequency_cm-1": 355, "symmetry": "B2u", "relative_intensity": null, "raman_active": false, "kinetic_energy": "V 85%"}, {"frequency_cm-1": 359, "symmetry": "B1u", "relative_intensity": null, "raman_active": false, "kinetic_energy": "V 56%, O 44%"}, {"frequency_cm-1": 363, "symmetry": "A1g", "relative_intensity": null, "raman_active": true, "kinetic_energy": "O 60%, V 40%"}, {"frequency_cm-1": 365, "symmetry": "A2u (∥ c)", "relative_intensity": 0, "raman_active": false, "kinetic_energy": "O 95%"}, {"frequency_cm-1": 368, "symmetry": "A1g", "relative_intensity": null, "raman_active": true, "kinetic_energy": "O 97%"}, {"frequency_cm-1": 371, "symmetry": "Eu (⊥ c)", "relative_intensity": 0, "raman_active": false, "kinetic_energy": "V 80%, O 20%"}, {"frequency_cm-1": 373, "symmetry": "Eg", "relative_intensity": null, "raman_active": true, "kinetic_energy": "O 77%, V 23%"}, {"frequency_cm-1": 385, "symmetry": "A2g", "relative_intensity": null, "raman_active": false, "kinetic_energy": "O 60%, V 40%"}, {"frequency_cm-1": 407, "symmetry": "B1u", "relative_intensity": null, "raman_active": false, "kinetic_energy": "V 69%, O 31%"}, {"frequency_cm-1": 409, "symmetry": "Eg", "relative_intensity": null, "raman_active": true, "kinetic_energy": "O 76%, V 24%"}, {"frequency_cm-1": 411, "symmetry": "A1u", "relative_intensity": null, "raman_active": false, "kinetic_energy": "O 52%, V 48%"}, {"frequency_cm-1": 412, "symmetry": "B2g", "relative_intensity": null, "raman_active": true, "kinetic_energy": "V 84%, O 16%"}, {"frequency_cm-1": 419, "symmetry": "B1g", "relative_intensity": null, "raman_active": true, "kinetic_energy": "O 65%, V 35%"}, {"frequency_cm-1": 426, "symmetry": "Eu (⊥ c)", "relative_intensity": 10, "raman_active": false, "kinetic_energy": "O 70%, V 30%"}, {"frequency_cm-1": 429, "symmetry": "A2g", "relative_intensity": null, "raman_active": false, "kinetic_energy": "V 61%, O 39%", "motion": "stretches V–O"}, {"frequency_cm-1": 433, "symmetry": "A1g", "relative_intensity": null, "raman_active": true, "kinetic_energy": "O 58%, V 42%"}, {"frequency_cm-1": 439, "symmetry": "Eu (⊥ c)", "relative_intensity": 18, "raman_active": false, "kinetic_energy": "O 64%, V 36%"}, {"frequency_cm-1": 449, "symmetry": "B2u", "relative_intensity": null, "raman_active": false, "kinetic_energy": "O 78%, V 22%"}, {"frequency_cm-1": 453, "symmetry": "A1u", "relative_intensity": null, "raman_active": false, "kinetic_energy": "O 86%"}, {"frequency_cm-1": 463, "symmetry": "B2g", "relative_intensity": null, "raman_active": true, "kinetic_energy": "O 79%, V 21%"}, {"frequency_cm-1": 466, "symmetry": "Eg", "relative_intensity": null, "raman_active": true, "kinetic_energy": "O 55%, V 45%"}, {"frequency_cm-1": 483, "symmetry": "Eu (⊥ c)", "relative_intensity": 60, "raman_active": false, "kinetic_energy": "O 70%, V 30%"}, {"frequency_cm-1": 494, "symmetry": "B1u", "relative_intensity": null, "raman_active": false, "kinetic_energy": "O 89%"}, {"frequency_cm-1": 501, "symmetry": "B2g", "relative_intensity": null, "raman_active": true, "kinetic_energy": "O 87%"}, {"frequency_cm-1": 504, "symmetry": "Eg", "relative_intensity": null, "raman_active": true, "kinetic_energy": "O 72%, V 28%"}, {"frequency_cm-1": 509, "symmetry": "B1g", "relative_intensity": null, "raman_active": true, "kinetic_energy": "O 82%, V 18%", "motion": "stretches V–O"}, {"frequency_cm-1": 516, "symmetry": "A2u (∥ c)", "relative_intensity": 100, "raman_active": false, "kinetic_energy": "O 74%, V 26%", "motion": "stretches V–O"}, {"frequency_cm-1": 517, "symmetry": "A1g", "relative_intensity": null, "raman_active": true, "kinetic_energy": "O 100%"}, {"frequency_cm-1": 518, "symmetry": "B1g", "relative_intensity": null, "raman_active": true, "kinetic_energy": "O 83%, V 17%", "motion": "stretches V–O"}, {"frequency_cm-1": 519, "symmetry": "A1u", "relative_intensity": null, "raman_active": false, "kinetic_energy": "O 71%, V 29%"}, {"frequency_cm-1": 521, "symmetry": "B2u", "relative_intensity": null, "raman_active": false, "kinetic_energy": "O 99%"}, {"frequency_cm-1": 523, "symmetry": "A2g", "relative_intensity": null, "raman_active": false, "kinetic_energy": "O 79%, V 21%"}, {"frequency_cm-1": 564, "symmetry": "Eu (⊥ c)", "relative_intensity": 0, "raman_active": false, "kinetic_energy": "O 89%", "motion": "stretches V–O"}, {"frequency_cm-1": 564, "symmetry": "Eg", "relative_intensity": null, "raman_active": true, "kinetic_energy": "O 89%", "motion": "stretches V–O"}, {"frequency_cm-1": 565, "symmetry": "A2u (∥ c)", "relative_intensity": 0, "raman_active": false, "kinetic_energy": "O 80%, V 20%"}, {"frequency_cm-1": 630, "symmetry": "A1g", "relative_intensity": null, "raman_active": true, "kinetic_energy": "O 97%", "motion": "stretches V–O"}, {"frequency_cm-1": 631, "symmetry": "B2u", "relative_intensity": null, "raman_active": false, "kinetic_energy": "O 97%", "motion": "stretches V–O"}, {"frequency_cm-1": 643, "symmetry": "B1u", "relative_intensity": null, "raman_active": false, "kinetic_energy": "O 96%", "motion": "stretches V–O"}, {"frequency_cm-1": 645, "symmetry": "B2g", "relative_intensity": null, "raman_active": true, "kinetic_energy": "O 95%", "motion": "stretches V–O"}, {"frequency_cm-1": 647, "symmetry": "Eu (⊥ c)", "relative_intensity": 2, "raman_active": false, "kinetic_energy": "O 95%", "motion": "stretches V–O"}, {"frequency_cm-1": 651, "symmetry": "Eg", "relative_intensity": null, "raman_active": true, "kinetic_energy": "O 96%", "motion": "stretches V–O"}, {"frequency_cm-1": 707, "symmetry": "A2g", "relative_intensity": null, "raman_active": false, "kinetic_energy": "O 94%", "motion": "stretches V–O"}, {"frequency_cm-1": 712, "symmetry": "A1u", "relative_intensity": null, "raman_active": false, "kinetic_energy": "O 95%", "motion": "stretches V–O"}, {"frequency_cm-1": 824, "symmetry": "A2u (∥ c)", "relative_intensity": 0, "raman_active": false, "kinetic_energy": "O 75%, V 25%", "motion": "stretches V–O"}, {"frequency_cm-1": 826, "symmetry": "A2g", "relative_intensity": null, "raman_active": false, "kinetic_energy": "O 75%, V 25%", "motion": "stretches V–O"}, {"frequency_cm-1": 830, "symmetry": "A1u", "relative_intensity": null, "raman_active": false, "kinetic_energy": "O 75%, V 25%", "motion": "stretches V–O"}, {"frequency_cm-1": 843, "symmetry": "A1g", "relative_intensity": null, "raman_active": true, "kinetic_energy": "O 73%, V 27%", "motion": "stretches V–O"}, {"frequency_cm-1": 860, "symmetry": "Eu (⊥ c)", "relative_intensity": 3, "raman_active": false, "kinetic_energy": "O 83%, V 17%", "motion": "stretches V–O"}, {"frequency_cm-1": 866, "symmetry": "Eg", "relative_intensity": null, "raman_active": true, "kinetic_energy": "O 82%, V 18%", "motion": "stretches V–O"}, {"frequency_cm-1": 870, "symmetry": "Eu (⊥ c)", "relative_intensity": 56, "raman_active": false, "kinetic_energy": "O 83%, V 17%", "motion": "stretches V–O"}, {"frequency_cm-1": 877, "symmetry": "Eg", "relative_intensity": null, "raman_active": true, "kinetic_energy": "O 80%, V 20%", "motion": "stretches V–O"}, {"frequency_cm-1": 884, "symmetry": "B1g", "relative_intensity": null, "raman_active": true, "kinetic_energy": "O 84%, V 16%", "motion": "stretches V–O"}, {"frequency_cm-1": 894, "symmetry": "B1u", "relative_intensity": null, "raman_active": false, "kinetic_energy": "O 84%, V 16%", "motion": "stretches V–O"}, {"frequency_cm-1": 906, "symmetry": "B2g", "relative_intensity": null, "raman_active": true, "kinetic_energy": "O 82%, V 18%", "motion": "stretches V–O"}, {"frequency_cm-1": 931, "symmetry": "B2u", "relative_intensity": null, "raman_active": false, "kinetic_energy": "O 81%, V 19%", "motion": "stretches V–O"}]}, "ground_state": {"method": "r²SCAN+U", "program": "dft", "energy_above_hull_meV_per_atom": 15, "magnetic_order": "antiferromagnetic"}, "notes_on_the_results": {"notes": ["HSE06 gave no electronic permittivity. One of its runs stopped before its end. So PBEsol stood in for HSE06, with a U of 2.4 eV on V. In our tests PBEsol+U's value was 8 to 34% above HSE06's in seven magnets, and 81% in one with a narrow gap, so it doesn't compare well with another crystal's in HSE06.", "The Born charges, as means over directions and each element's atoms, are 4.37 for V and −2.18 for O. A line's dipole needn't follow from the mean Born charges, since their principal values run from −3.82 to −0.68 for O.", "The remaining notes are on the crystal's structure and ground state.", "The crystal lies 15 meV per atom above another structure of this formula, one from our own calculations in space group P2_1/c.", "Another structure of this formula, a measured one (COD 3000344) in space group P2_1/c, lies 6 meV per atom below the crystal."]}, "run_times": {"this_property": ["r²SCAN+U finite-difference Γ-point phonons with their ground state (48 atoms, 54 k-points, spin-polarised): 77 min on 16 vCPUs (AMD EPYC).", "r²SCAN+U single point with Berry-phase polarisation, 19 runs (48 atoms, 5×5×5 k-mesh, spin-polarised): 2.9 to 11 min each on 32 vCPUs (AMD EPYC), summing to 2.8 h.", "HSE06 single point (48 atoms, 3×3×3 k-mesh, spin-polarised): 12 min on 16 vCPUs (AMD EPYC).", "HSE06 DFPT permittivity and Born charges with their ground state, unfinished (48 atoms, 3×3×3 k-mesh, spin-polarised): 10 h on 32 vCPUs (AMD EPYC).", "PBEsol+U single point, 3 runs (48 atoms, spin-polarised): from 8 s (3×3×3 k-mesh) to 26 s (5×5×5 k-mesh) on 16 vCPUs (AMD EPYC), summing to 47 s.", "PBEsol+U search for the lowest filling of the orbitals (48 atoms, 4 k-points, spin-polarised, light settings): 40 s on 4 vCPUs (AMD EPYC).", "PBEsol+U single point with band energies, 2 runs (48 atoms, 5×5×5 k-mesh, spin-polarised): 34 s (bands at 13 k-points) and 37 s (bands at 31 k-points) on 16 vCPUs (AMD EPYC).", "PBEsol+U DFPT permittivity and Born charges with their ground state (48 atoms, 54 k-points, 96-point k-mesh for the field's response in a reduced basis, spin-polarised): 17 min on 32 vCPUs (AMD EPYC).", "Together these used 444 vCPU-hours."]}}